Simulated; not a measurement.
{"formula": "Cs3HF2", "space_group": "I4/mmm", "property": "spin–orbit splittings at the band edges", "method": {"name": "r²SCAN with spin–orbit coupling", "program": "dft", "known_error": "In our tests on 11 semiconductors with no atom heavier than tellurium, r²SCAN's split-off energies were typically 5% under the measured ones (in Carrier and Wei, arXiv:cond-mat/0403409), while its gaps are usually too narrow, and its spin splittings have had only one test against measurement (Sakano et al., arXiv:1205.3005)."}, "notes": ["The bands, and so the gap, were made self-consistent with spin–orbit coupling, with no atom moved.", "The crystal has an inversion, which with time reversal keeps every level twofold, so no band's spins are split.", "Coordinates of k are in the reciprocal axes of the conventional cell.", "The remaining notes are on the crystal's structure and ground state.", "The gap in r²SCAN+rVV10 is typically 20 to 30% too narrow, by our tests."], "structure": {"cell": {"a": 4.259, "c": 18.085}, "sites": [["Cs", "2a", 0, 0, 0], ["Cs", "4e", 0, 0, 0.3305], ["H", "2b", 0, 0, 0.5], ["F", "4e", 0, 0, 0.1666]], "relaxed_in": "r²SCAN+rVV10", "starting_structure": "a calculated one, made by putting other elements into a structure from the Materials Project or the Crystallography Open Database and relaxing it with the learned potential PET-OMat"}, "values": {"r²SCAN_gap_without_the_coupling_eV": 3.3, "r²SCAN_gap_with_the_coupling_eV": 3.3, "valence_top_at": "zone-boundary point k = (0.5, 0, 0.5)", "conduction_bottom_at": "zone-boundary point k = (0, 0, 1)", "valence_spin_splitting_meV": 0, "valence_spin_splitting_coefficient_α_eV_Å": 0, "conduction_spin_splitting_meV": 0, "conduction_spin_splitting_coefficient_α_eV_Å": 0}, "ground_state": {"method": "r²SCAN+rVV10", "program": "dft", "energy_above_hull_meV_per_atom": 9, "magnetic_order": "none"}, "notes_on_the_results": {"notes": ["Without the coupling, neither edge is a threefold level that lies clear of the other bands, so no split-off energy is given."]}, "run_times": {"this_property": ["r²SCAN single point, 2 runs (6 atoms): 5 s (64 k-points) and 6 s (243 k-points) on 4 vCPUs.", "r²SCAN single point with band energies, 2 runs (6 atoms, 64 k-points): 5 s (bands at 20 k-points) and 6 s (bands at 56 k-points) on 4 vCPUs.", "r²SCAN+SOC single point with band energies (6 atoms, 64 k-points, with a search for the band edges over many further k-points): 7 s on 16 vCPUs (AMD EPYC).", "Together these used 3.3 vCPU-minutes."]}}